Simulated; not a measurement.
{"formula": "TaNbW4Mo2", "space_group": "P-4m2", "property": "plasma frequency and Fermi velocity", "method": {"name": "r²SCAN", "program": "The DFT code and BoltzTraP2 26.3.1", "known_error": "In our tests on 28 metals, its plasma frequencies missed the measured ones by 13% in the median and were mostly too high, most of all in the magnets Fe and FeSn, at 1.7 and 2.6 times the measured."}, "notes": ["BoltzTraP2 interpolated the bands from 990 irreducible k-points. The sums over the Fermi surface are at 300 K, without spin–orbit coupling. The plasma frequency is Drude's, unscreened. All electrons are taken to have one mean free path λ, which isn't calculated. Correlations that make electrons heavier are left out."], "values": {"plasma_frequency_eV": 6.37, "rms_fermi_velocity_1e5_m_per_s": 7.55, "resistivity_times_mean_free_path_1e-16_ohm_m2": 10.4, "lowest_plasma_frequency_eV": 6.21, "highest_plasma_frequency_eV": 6.68, "resistivity_times_mean_free_path_along_best_axis_1e-16_ohm_m2": 9.53, "resistivity_times_mean_free_path_along_worst_axis_1e-16_ohm_m2": 10.9}, "structure": {"cell": {"a": 4.513, "c": 6.378}, "sites": [["Ta", "1a", 0, 0, 0], ["Nb", "1c", 0.5, 0.5, 0.5], ["W", "1b", 0.5, 0.5, 0], ["W", "1d", 0, 0, 0.5], ["W", "2g", 0, 0.5, 0.2504], ["Mo", "2g", 0, 0.5, 0.7497]], "relaxed_in": "r²SCAN", "starting_structure": "a calculated one from the Open Quantum Materials Database"}, "ground_state": {"method": "r²SCAN", "program": "dft", "energy_above_hull_meV_per_atom": 6, "magnetic_order": "none"}, "notes_on_the_results": {"notes": ["The plasma frequency is 6.21 eV in the ab plane and 6.68 along c, with a root mean square of 6.37. On their own k-mesh, these sums have 0.44 states per eV and atom at the Fermi level.", "The resistivity times λ is 10.9 × 10⁻¹⁶ Ω m² in the ab plane and 9.53 along c, with a harmonic mean of 10.4."]}, "run_times": {"this_property": ["r²SCAN single point with band energies, 2 runs (8 atoms, 360 k-points): 20 s (bands at 63 k-points) and 30 s (bands at 168 k-points) on 4 vCPUs (AMD EPYC).", "r²SCAN single point with band energies, 5 runs (8 atoms, 360 k-points): from 13 s (bands at 366 k-points) to 30 s (bands at 990 k-points) on 16 vCPUs (AMD EPYC), summing to 96 s.", "BoltzTraP2, band interpolation and Boltzmann transport, 4 runs (8 atoms, 9 bands): from 15 s (168 irreducible k-points) to 36 s (990 irreducible k-points) on 4 vCPUs (Intel Xeon), summing to 86 s.", "Together these used 35 vCPU-minutes."]}}